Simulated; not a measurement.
{"formula": "Y2Mn2Ni15", "space_group": "R-3m", "property": "Bader charges", "method": {"name": "r²SCAN, with Bader's analysis of the density", "program": "our DFT code", "known_error": "In our tests on over 100 crystals, our DFT code's and VASP's mean charges of an element differed by 0.01 e in the median, and by about 0.3 e at most, in perchlorates, where our DFT code's match a calculation with all the electrons."}, "notes": ["Sites are numbered by element in the order of the structure's list, and are given only where an element's atoms differ by 0.05 e or more.", "A Bader charge is not an oxidation state: in a salt it's usually smaller, and in an alloy it also counts how the atoms share the space.", "Our own script averages the atoms' charges, and gives any maximum of the density on a bond between two like atoms of a non-metal or metalloid to those atoms.", "Electrons between the atoms, as in an electride, count as an atom's unless the density has a maximum there.", "The remaining notes are on the crystal's structure and ground state.", "r²SCAN can give a metal moments that are too large, or that the real one lacks, and can choose the wrong order."], "structure": {"cell": {"a": 8.266, "c": 12.117}, "sites": [["Y", "6c", 0, 0, 0.3477], ["Mn", "6c", 0, 0, 0.1029], ["Ni", "9d", 0.5, 0, 0.5], ["Ni", "18f", 0.2951, 0, 0], ["Ni", "18h", 0.1663, 0.8337, 0.1778]], "relaxed_in": "r²SCAN", "starting_structure": "a calculated one from the Alexandria database"}, "values": {"mean_charges_e": {"Y": 1.74, "Mn": 0.59, "Ni": -0.31}, "charges_of_unlike_sites_e": {"Ni1": -0.32, "Ni2": -0.26, "Ni3": -0.35}, "mean_basin_volumes_Å3": {"Y": 14.1, "Mn": 11.2, "Ni": 12.6}}, "ground_state": {"method": "r²SCAN", "program": "our DFT code", "energy_above_hull_meV_per_atom": 40, "magnetic_order": "ferromagnetic"}, "run_times": {"this_property": ["Our DFT code, r²SCAN single point with Bader charges (19 atoms, 400 k-points, spin-polarised): 57 s on 16 vCPUs (AMD EPYC)."]}}